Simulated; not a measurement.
{"material": "amorphous Hf₃₁Al₂₉Ti₂₆Ta₁₄ oxide", "family": "amorphous high-κ oxides", "design": {"base": "Al", "second": "Ta", "second_percent": 14, "third": "Ti", "third_percent": 26, "fourth": "Hf", "fourth_percent": 31, "nitrogen": 0}, "nominal_atomic_percent": {"Al": 9.91, "Hf": 10.6, "O": 65.81, "Ta": 4.79, "Ti": 8.89}, "method": "One cell of this glass, which learned potentials quenched from the melt and DFT then relaxed. One cell's values scatter about the glass's. Springs kept the hot anions from pairing. So fast a quench leaves more disorder than a real glass has, and the composition may really crystallise or unmix. VASP then calculated the cells in r²SCAN+rVV10 at one k-point, without spin. A cell counts as relaxed if no force is over 0.15 eV/Å. A learned potential proposes how the ions follow a strain or a field, and directions in which it slides are pinned. That can leave one cell's modulus a fifth too high. The moduli are Voigt's averages, an upper bound. Neighbours are counted within 1.32 times the cation's usual distance to its three nearest anions, and their means are over the cations. The mean bond length averages each kind of bond's median. The formation energy is from the elements' crystals and molecules, whose runs had their own cutoff and k-meshes, with no correction. The electrons' responses are plain r²SCAN's. The spectrum is of independent electrons on a finer mesh, with the empty bands raised by HSE06's shift. Tauc's line is fitted where α is 30,000 to 200,000 per cm, and no gap is given where it ends well below the cells' lowest transitions. The index is at 633 nm, from ε∞ in a finite field, with that spectrum's dispersion.", "check_against_measurements": {"summary": "Against measurements on dense films and bulk glasses of oxides and oxynitrides, this method's mean error, and its root-mean-square error in a change, were: density 1% low and 5% (45 cases); Young's modulus 18% low and 21% (29 cases); index 1% high and 3% (34 cases); dielectric constant κ 3% low and 37% (76 cases); Tauc gap 13% low and 23% (31 cases, and 1 with no value). Over amorphous materials of all sorts, they were 1% high and 2% for 50 bond lengths, and 1% high and 13% for 53 coordination numbers. No formation energy or thermal conductivity was compared.", "properties": {"density": {"bar": "met", "least_change_taken_as_resolved": "12%"}, "Young's modulus": {"bar": "missed, with an error in a change of 21% (23% among films), against a bar of 11% and 64% for predicting no change", "least_change_taken_as_resolved": "26%"}, "refractive index": {"bar": "missed, with an error in a change of 4.1% among films, against a bar of 3.5% and 19% for predicting no change", "least_change_taken_as_resolved": "7%"}, "dielectric constant κ": {"bar": "missed, with an error in a change of 37% (45% among films), against a bar of 15% and 90% for predicting no change", "least_change_taken_as_resolved": "57%"}, "Tauc gap": {"bar": "missed, with an error in a change of 23%, against a bar of 9% and 39% for predicting no change", "least_change_taken_as_resolved": "26%"}, "mean bond length": {"bar": "missed, with an error in a change of 2.7% among films, against a bar of 2% and 22% for predicting no change", "least_change_taken_as_resolved": "4%"}, "mean coordination number": {"bar": "missed, with an error in a change of 13% (15% among films), against a bar of 10% and 69% for predicting no change", "least_change_taken_as_resolved": "17%"}}}, "atoms_in_the_cell": {"Al": 9, "Hf": 11, "O": 64, "Ta": 5, "Ti": 8}, "density_g_per_cm3": 6.607, "youngs_modulus_gpa": 136.161, "mean_coordination": 5.606, "mean_bond_length_angstrom": 1.976, "formation_energy_ev_per_atom": -3.371, "static_dielectric_constant": 17.878, "refractive_index": 2.091, "tauc_gap_ev": 4.451, "bulk_modulus_gpa": 109.144, "shear_modulus_gpa": 52.691, "electronic_dielectric_constant": 4.215, "hse06_gap_between_levels_at_gamma_ev": 4.343, "failures": [], "structure_from_the_learned_potential": {"cubic_cell_side_angstrom": 10.443, "positions_angstrom": {"Al": [[8.162, 9.01, 0.563], [3.096, 1.999, 7.354], [9.494, 0.056, 3.849], [1.408, 5.054, 3.722], [6.271, 3.166, 3.671], [2.131, 10.234, 8.948], [3.671, 3.05, 2.229], [5.517, 3.845, 10.278], [8.34, 5.712, 9.741]], "Hf": [[9.375, 3.24, 4.618], [4.695, 6.867, 4.774], [10.347, 5.044, 7.322], [9.476, 7.175, 5.064], [5.014, 0.316, 3.997], [6.917, 9.033, 6.077], [5.631, 0.225, 9.158], [1.896, 1.426, 3.937], [5.418, 6.834, 9.634], [7.638, 1.393, 1.514], [6.393, 2.122, 6.523]], "O": [[7.414, 3.291, 5.073], [8.709, 9.099, 4.591], [5.066, 8.789, 10.226], [10.306, 3.845, 2.895], [10.437, 1.378, 4.983], [5.385, 9.548, 2.398], [6.369, 6.99, 5.951], [4.481, 6.68, 0.987], [4.072, 7.209, 8.19], [1.521, 8.631, 8.425], [5.967, 6.48, 3.214], [6.118, 1.662, 2.724], [2.508, 9.291, 1.293], [6.471, 2.347, 10.222], [6.713, 5.121, 0.231], [8.732, 1.589, 3.286], [3.433, 7.88, 3.325], [7.027, 10.357, 0.304], [8.558, 5.493, 6.248], [0.916, 1.531, 1.9], [3.028, 10.411, 4.766], [2.618, 2.639, 5.738], [4.598, 4.911, 9.159], [1.926, 5.245, 7.732], [3.934, 3.513, 0.601], [9.093, 10.066, 1.76], [0.848, 0.155, 10.088], [4.764, 4.011, 3.23], [2.296, 3.459, 3.338], [2.961, 5.526, 4.594], [0.379, 7.037, 6.768], [2.935, 7.784, 5.931], [6.714, 0.473, 5.316], [8.686, 6.434, 3.381], [1.395, 5.989, 2.241], [7.089, 6.324, 8.498], [0.834, 10.031, 3.421], [6.875, 3.693, 7.756], [7.436, 7.423, 0.755], [0.188, 5.009, 5.032], [9.042, 4.293, 8.826], [9.877, 6.568, 9.066], [9.755, 1.731, 8.65], [3.563, 1.366, 2.754], [8.539, 7.981, 6.84], [7.36, 1.196, 8.033], [5.046, 2.301, 4.935], [7.392, 4.042, 2.58], [0.13, 8.118, 0.958], [2.545, 3.011, 8.647], [1.138, 4.157, 0.266], [8.946, 2.538, 0.478], [9.993, 3.14, 6.582], [8.933, 9.045, 9.451], [5.092, 4.881, 5.882], [6.078, 9.329, 7.811], [3.678, 0.297, 9.428], [2.095, 6.371, 9.914], [9.243, 5.492, 0.87], [4.776, 1.611, 7.558], [0.755, 7.633, 4.239], [9.991, 10.04, 7.015], [1.83, 0.774, 7.479], [5.264, 8.884, 4.899]], "Ta": [[0.599, 6.282, 0.631], [7.403, 5.901, 2.166], [4.206, 8.463, 1.482], [0.71, 9.922, 1.327], [9.921, 8.409, 8.054]], "Ti": [[6.865, 5.414, 6.884], [3.811, 3.918, 4.941], [2.213, 8.623, 4.447], [0.072, 1.309, 7.098], [2.765, 4.478, 9.536], [8.192, 2.612, 9.017], [2.404, 7.093, 7.661], [0.081, 3.072, 1.29]]}}, "structure_relaxed_by_dft": {"cubic_cell_side_angstrom": 10.432, "positions_angstrom": {"Al": [[8.149, 9.007, 0.575], [3.093, 1.979, 7.36], [9.482, 0.054, 3.833], [1.403, 5.051, 3.709], [6.255, 3.163, 3.667], [2.117, 10.226, 8.944], [3.661, 3.043, 2.233], [5.506, 3.843, 10.26], [8.337, 5.693, 9.722]], "Hf": [[9.359, 3.244, 4.596], [4.692, 6.857, 4.77], [10.343, 5.036, 7.317], [9.464, 7.162, 5.061], [5.002, 0.306, 4.0], [6.917, 9.02, 6.062], [5.629, 0.222, 9.155], [1.894, 1.424, 3.952], [5.42, 6.839, 9.616], [7.623, 1.402, 1.519], [6.389, 2.124, 6.512]], "O": [[7.396, 3.308, 5.064], [8.694, 9.088, 4.589], [5.061, 8.784, 10.214], [10.295, 3.853, 2.879], [10.426, 1.381, 4.971], [5.391, 9.535, 2.399], [6.387, 6.974, 5.919], [4.481, 6.659, 0.969], [4.081, 7.202, 8.159], [1.513, 8.628, 8.418], [5.945, 6.466, 3.204], [6.103, 1.654, 2.734], [2.511, 9.29, 1.292], [6.461, 2.347, 10.212], [6.712, 5.114, 0.212], [8.725, 1.602, 3.282], [3.434, 7.86, 3.322], [7.025, 10.353, 0.301], [8.562, 5.496, 6.259], [0.922, 1.53, 1.906], [3.025, 10.392, 4.77], [2.61, 2.63, 5.745], [4.592, 4.902, 9.137], [1.934, 5.235, 7.722], [3.929, 3.529, 0.61], [9.073, 10.06, 1.781], [0.852, 0.183, 10.086], [4.75, 4.009, 3.237], [2.285, 3.45, 3.343], [2.959, 5.52, 4.581], [0.383, 7.03, 6.766], [2.932, 7.761, 5.919], [6.703, 0.472, 5.315], [8.659, 6.408, 3.396], [1.391, 5.99, 2.232], [7.094, 6.318, 8.485], [0.83, 10.028, 3.417], [6.884, 3.685, 7.753], [7.411, 7.423, 0.764], [0.194, 5.006, 5.031], [9.055, 4.283, 8.816], [9.875, 6.553, 9.058], [9.773, 1.744, 8.64], [3.553, 1.359, 2.756], [8.528, 7.967, 6.84], [7.371, 1.196, 8.022], [5.033, 2.303, 4.936], [7.37, 4.016, 2.55], [0.126, 8.111, 0.966], [2.538, 2.997, 8.644], [1.131, 4.161, 0.262], [8.944, 2.53, 0.476], [9.95, 3.14, 6.562], [8.938, 9.033, 9.461], [5.084, 4.877, 5.886], [6.097, 9.32, 7.808], [3.67, 0.292, 9.41], [2.096, 6.376, 9.881], [9.221, 5.499, 0.873], [4.78, 1.612, 7.56], [0.752, 7.631, 4.24], [9.973, 10.043, 6.999], [1.827, 0.758, 7.464], [5.253, 8.867, 4.901]], "Ta": [[0.591, 6.28, 0.616], [7.388, 5.89, 2.151], [4.206, 8.447, 1.487], [0.714, 9.922, 1.335], [9.912, 8.408, 8.045]], "Ti": [[6.86, 5.411, 6.87], [3.799, 3.915, 4.951], [2.218, 8.61, 4.45], [0.073, 1.32, 7.082], [2.761, 4.475, 9.527], [8.187, 2.605, 9.004], [2.4, 7.084, 7.662], [0.086, 3.059, 1.285]]}}, "run_times": ["melt and quench on the learned potential PET-MAD-S 1.6 (with VASP's single points, to correct its pressure), 6 runs (97 to 102 atoms): 4,539 to 9,510 s each on 4 vCPUs (AMD EPYC).", "r²SCAN+rVV10 relaxation in VASP, 6 runs (97 to 102 atoms): 413 to 7,412 s each on 16 vCPUs (AMD EPYC, Intel Xeon).", "r²SCAN response to a field in VASP, 4 runs (97 to 102 atoms): 606 to 1,368 s each on 16 vCPUs (AMD EPYC, Intel Xeon).", "r²SCAN+rVV10 force constants in VASP, 4 runs (97 to 102 atoms): 380 to 541 s each on 16 vCPUs (AMD EPYC).", "r²SCAN+rVV10 elastic constants in VASP, 6 runs (97 to 102 atoms): 686 to 1,830 s each on 16 vCPUs (AMD EPYC, Intel Xeon).", "HSE06 levels in VASP, 4 runs (97 to 102 atoms): 110 to 207 s each on 16 vCPUs (AMD EPYC, Intel Xeon).", "r²SCAN optical spectrum in VASP, 4 runs (97 to 102 atoms): 410 to 881 s each on 16 vCPUs (AMD EPYC)."]}